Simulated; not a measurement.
{"formula": "Au4Al2Sn", "space_group": "R-3m", "property": "orbital make-up of the electronic states", "method": {"name": "r²SCAN, with Löwdin's projections of the states", "program": "our DFT code", "known_error": "In our tests on 61 crystals, our DFT code and VASP agreed within 0.05 eV on a centre and 1 point on a share nine times in ten, but another choice of orbitals often changes a share by 10 to 60% of itself, and typically moves a centre by 0.1 eV, or by 0.3 for an early metal's d and 0.7 for a metal's p."}, "notes": ["Our DFT code projects the states on free atoms' orbitals, made orthogonal by Löwdin's method, and our own script averages over energy, so counts and shares are approximate.", "A shell's centre is the mean energy of the middle 80% of its filled states, over all its element's atoms, and its marks are the means around their 10% and 90% points. Its count includes its share of the bonds, so a formally empty shell has one too.", "Energies are from the Fermi level, and states are counted down to −12 eV, or −17 for Al 3p, Sn 5s and Sn 5p. A shell may have gaps between its marks, so its centre is a mean and needn't be a level. Weight in a distant band can pull a mark far out, and the centre too.", "Densities of states are of both spins, and are converged to about 5%, except beside narrow peaks and in dips. Those at the Fermi level are averaged over about 0.1 eV, so beside a steep edge they take in its tail.", "The rest of the states lies in shells that aren't named, such as most elements' outer s, or in no orbital, as between the atoms. Most metals' empty p shells aren't projected on, so their neighbours' counts and shares take in part of that weight.", "These states are calculated without spin–orbit coupling, which would split Au 5d and Sn 5p."], "values": {"filled_shells": {"Au 5d": {"electrons_per_atom": 9.6, "centre_eV": -5.24, "lower_mark_eV": -6.8, "upper_mark_eV": -3.6}, "Al 3p": {"electrons_per_atom": 2.4, "centre_eV": -4.68, "lower_mark_eV": -8.8, "upper_mark_eV": -0.8}, "Sn 5s": {"electrons_per_atom": 1.6, "centre_eV": -7.13, "lower_mark_eV": -9.6, "upper_mark_eV": -1.6}, "Sn 5p": {"electrons_per_atom": 2.6, "centre_eV": -3.49, "lower_mark_eV": -6.8, "upper_mark_eV": -0.6}}, "states_at_the_fermi_level_per_eV_per_atom": 0.25, "mean_states_per_eV_per_atom_in_ranges_from_the_fermi_level": {"−1.5 to 0 eV": 0.33, "−0.3 to 0 eV": 0.28, "0 to 0.3 eV": 0.26, "0 to 1.5 eV": 0.3}, "shares_at_the_fermi_level_percent": {"Al 3p": 26, "Sn 5p": 23, "Au 5d": 16, "Sn 5s": 4, "the rest": 30}, "states_at_the_fermi_level_per_eV_per_atom_of_its_element": {"Au 5d": 0.072, "Al 3p": 0.23, "Sn 5s": 0.077, "Sn 5p": 0.41}}, "structure": {"cell": {"a": 4.356, "c": 49.121}, "sites": [["Au", "3a", 0, 0, 0], ["Au", "3b", 0, 0, 0.5], ["Au", "6c", 0, 0, 0.1289], ["Au", "6c", 0, 0, 0.2359], ["Au", "6c", 0, 0, 0.2957], ["Al", "6c", 0, 0, 0.1842], ["Al", "6c", 0, 0, 0.3505], ["Sn", "6c", 0, 0, 0.4081]], "relaxed_in": "r²SCAN", "starting_structure": "a calculated one from the Alexandria database"}, "ground_state": {"method": "r²SCAN", "program": "our DFT code", "energy_above_hull_meV_per_atom": 63, "magnetic_order": "none"}, "notes_on_the_results": {"notes": ["Within 1.5 eV of the Fermi level the density of states, per eV and atom and averaged over about 0.1 eV, is highest (0.37) at −1.30 eV. Within 1.5 eV of the Fermi level it is lowest (0.25) at the Fermi level."]}, "run_times": {"this_property": ["Our DFT code, r²SCAN single point with density of states (14 atoms, 10×10×10 k-mesh, 18×18×18 k-mesh for the density of states): 2.5 min on 16 vCPUs (Intel Xeon)."]}}